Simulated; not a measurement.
{"formula": "Ag2ZnMnO4", "space_group": "P2/m", "property": "surface energy and band edges", "of": {"face": "(1 1 -1)", "termination": "O, with O at 0.13 Å and Ag2ZnMn at 0.63 Å beneath it as cut"}, "method": {"name": "r²SCAN+U (U = 1.7 eV on Mn) on a slab, with HSE06 for the band edges that are marked so", "program": "dft", "known_error": "Magnets with a gap are untested, and on ten faces of other crystals ionisation energies were on average 0.8 eV too low in r²SCAN and 0.4 eV off in HSE06, and up to 1.7 and 1.1 too low. No slab in those tests had a U."}, "notes": ["The slab was started in the crystal's magnetic order, and no other was tried at the face.", "The band edges are the crystal's own, and leave out the face's states in the gap.", "The moments are sizes, for each element's outermost atoms, however deep those lie. Each is within a sphere whose radius is about 0.4 of its atom's shortest bond, so a change in that bond at the face changes the value by that alone.", "The cut breaks 5.2 Mn–O (1.94 Å) and 5.2 Zn–O (2.05 Å) bonds per nm², besides 10.4 Ag–Ag (2.96 to 3.03 Å) contacts, for the two new faces together.", "With a U, the d or f electrons at a face may have several states, and no other was sought.", "The slab is bare and stoichiometric. A learned potential (PET-OMat) chose its cut and starting positions, from which r²SCAN+U relaxed it, with its middle held. A reconstruction may have been missed.", "The remaining notes are on the crystal's structure and ground state.", "In our tests on oxides, the gap in r²SCAN with a U missed measured ones by 0.5 eV on average, and was about as often too wide as too narrow.", "r²SCAN+U can choose the wrong magnetic order, or give one to a crystal that really has none."], "structure": {"cell": {"a": 5.283, "b": 2.961, "c": 6.43, "beta": 106.79}, "sites": [["Ag", "1a", 0, 0, 0], ["Ag", "1e", 0.5, 0.5, 0], ["Zn", "1f", 0, 0.5, 0.5], ["Mn", "1g", 0.5, 0, 0.5], ["O", "2m", 0.136, 0, 0.3385], ["O", "2n", 0.4173, 0.5, 0.6634]], "relaxed_in": "r²SCAN+U (U = 1.7 eV on Mn)", "starting_structure": "a calculated one, made by putting other elements into a structure from the Materials Project or the Crystallography Open Database and relaxing it with the learned potential PET-OMat", "slab": {"atoms": 128, "thickness_A": 19.9, "surface_cell": {"a": 7.04, "b": 11.13, "gamma": 80.1}}}, "values": {"surface_energy_J_per_m2": 0.81, "ionisation_energy_eV": 5.4, "electron_affinity_eV": 4.64, "ionisation_energy_hse06_eV": 5.97, "electron_affinity_hse06_eV": 4.31, "gap_at_face_eV": 0.46, "empty_surface_states_below_conduction_bottom_eV": 0.29, "tensile_surface_stress_averaged_over_directions_N_per_m": 0.9, "outer_atoms_move_out_from_slab_middle_A": {"O": -0.19}, "moment_within_spheres_of_topmost_atoms_μB": {"Mn": 2.65}, "their_moment_within_spheres_in_the_crystal_μB": {"Mn": 2.71}}, "ground_state": {"method": "r²SCAN+U", "program": "dft", "energy_above_hull_meV_per_atom": 0, "magnetic_order": "antiferromagnetic"}, "run_times": {"this_property": ["The learned potential PET-OMat, first guess at the structure, which DFT may not use (16 atoms): 10 s on 4 vCPUs (Intel Xeon).", "The learned potential PET-OMat, screening and relaxations of candidate slabs, 5 runs: from 37 s (at most 96 atoms, 1 face) to 3.5 min (at most 179 atoms, 1 face) on 16 vCPUs, summing to 12 min.", "r²SCAN+U relaxation in a fixed cell, 8 runs (spin-polarised, cell with vacuum): from 97 s (80 atoms, 8 k-points, 8 steps) to 5.8 min (96 atoms, 24 k-points, 5 steps) on 16 vCPUs (AMD EPYC), summing to 25 min.", "r²SCAN+U single point, 21 runs (spin-polarised): from 14 s (16 atoms, 150 k-points) to 8.4 min (96 atoms, 48 k-points, cell with vacuum) on 16 vCPUs, summing to 58 min.", "r²SCAN+U single point (16 atoms, 168 k-points, spin-polarised): 48 s on 4 vCPUs (AMD EPYC 9R45).", "r²SCAN+U single point with band energies, 2 runs (spin-polarised): 12 s (16 atoms, 120 k-points, bands at 1 k-point) and 6.1 min (128 atoms, 12 k-points, bands at 17 k-points, cell with vacuum) on 16 vCPUs (AMD EPYC).", "r²SCAN+U single point with band energies (16 atoms, 36 k-points, bands at 1 k-point, spin-polarised): 26 s on 4 vCPUs (Intel Xeon).", "HSE06 single point with band energies (16 atoms, 36 k-points, bands at 7 k-points, spin-polarised): 38 s on 16 vCPUs (AMD EPYC).", "HSE06 single point, 3 runs (spin-polarised, cell with vacuum): from 8.4 min (64 atoms, 9 k-points) to 18 min (48 atoms, 14 k-points) on 16 vCPUs, summing to 43 min.", "Together these used 39 vCPU-hours.", "These runs were for 4 cuts of its faces together."]}}